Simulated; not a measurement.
{"formula": "Li2MnO3", "space_group": "C2/m", "property": "magnetic ground state among collinear orders", "method": {"name": "r²SCAN+U (U = 1.7 eV on Mn)", "program": "dft", "known_error": "On oxides and halides with a U in our tests, it told rightly whether a magnet has a net moment or is an antiferromagnet in 158 of 184, missed measured ordered moments by 0.3 μB on average, and gave an order to 10 of 11 that really have none. Its competing phases and elements may have used one too. Put on one zero, their energies agreed within 0.13 meV per atom in nine of ten, but about one magnetic run in fifty ended in another state."}, "notes": ["The moments are spins alone, and a site's is that within a sphere whose radius is about 0.4 of its atom's shortest bond.", "In our tests on oxides, the gap in r²SCAN with a U missed measured ones by 0.5 eV on average, and was about as often too wide as too narrow."], "caution": "Some of these results are doubtful; see the notes after them.", "values": {"magnetic_order": "antiferromagnetic", "kind_of_order_is_decided_in_this_method": false, "net_moment_μB_per_formula_unit": 0.0, "site_moments_μB": {"Mn": [2.61, -2.61]}, "list_of_orders": [{"order": "the ground state's order (spins opposed in none of the Mn–Mn pairs at 2.84 Å and all at 4.99 Å)", "energy_meV_per_magnetic_atom": -0.4}, {"order": "parallel spins", "energy_meV_per_magnetic_atom": 0}, {"order": "spins opposed in 1/3 of the Mn–Mn pairs at 2.84 Å and none at 4.99 Å", "energy_meV_per_magnetic_atom": 3.1}, {"order": "spins opposed in 1/3 of the Mn–Mn pairs at 2.84 Å and 1/4 at 4.99 Å", "energy_meV_per_magnetic_atom": 3.3}, {"order": "spins opposed in all of the Mn–Mn pairs at 2.84 Å and half at 4.99 Å", "energy_meV_per_magnetic_atom": 5.3}]}, "structure": {"cell": {"a": 4.919, "b": 8.507, "c": 5, "beta": 109.42}, "sites": [["Li", "2a", 0, 0, 0], ["Li", "2d", 0, 0.5, 0.5], ["Li", "4g", 0, 0.3389, 0], ["Mn", "4h", 0, 0.1671, 0.5], ["O", "4i", 0.2191, 0, 0.7272], ["O", "8j", 0.2461, 0.1785, 0.2761]], "relaxed_in": "r²SCAN+U (U = 1.7 eV on Mn)", "starting_structure": "a measured one from the Crystallography Open Database"}, "measured": ["The measured magnetic order is antiferromagnetic, Néel type in the layers, antiferromagnetic between them, at 10 K, by neutron diffraction, on a single crystal (Balamurugan et al., arXiv:1409.0975, 2014).", "The measured ordered moment of its Mn atoms is about 2.29 μB, at 10 K, by neutron diffraction, on a single crystal (Balamurugan et al., arXiv:1409.0975, 2014).", "A real order can be non-collinear, or repeat over a longer distance than any of the few arrangements that are calculated.", "An ordered moment that is measured by neutrons includes the orbital part, and in an antiferromagnet is lowered by zero-point fluctuations of the spins, while a calculated one is the spin within a sphere."], "ground_state": {"method": "r²SCAN+U", "program": "dft", "energy_above_hull_meV_per_atom": 0}, "notes_on_the_results": {"notes": ["By their coarse meshes of k-points, the list's energies can be several meV off.", "The magnetic order is undecided, since the lowest states are too close to rank with confidence. One of them has a net moment of 3.0 μB per formula unit, and the values are for another. Spins are parallel out to 4.92 Å, and opposed in all of the Mn–Mn pairs at 4.99 Å and in none at 5.66 Å. The spins form alternating (001) layers, 4.7 Å apart.", "This is the lowest state found from 14 collinear starts. The list's distances and energies, per Mn, are from rougher runs with fewer k-points, on the structure relaxed from parallel spins. With the full k-points, and relaxed only where that promised a gain, this state lies 0.4 meV per Mn below parallel spins. Relaxing this order promised next to no gain, so its structure is the one to which the parallel start relaxed. The gap depends on the order: in r²SCAN+U and on the same k-points, another state, with a net moment of 3.0 μB per formula unit, has a gap that is 0.29 eV narrower. The list leaves out further states, from +3.5 up."]}}